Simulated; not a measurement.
{"formula": "In4SnS8", "space_group": "R3m", "property": "Seebeck coefficient against doping and temperature", "of": {"carriers": "holes"}, "method": {"name": "Boltzmann equation at a constant relaxation time, on r²SCAN's bands with spin–orbit coupling", "program": "The DFT code and BoltzTraP2 26.3.1", "known_error": "In our tests on 18 doped crystals with gaps under 1 eV in r²SCAN, it missed 76 measured coefficients by 24 μV/K in the median, and nine in ten by under 100."}, "notes": ["BoltzTraP2 interpolated the bands from 200 k-points that symmetry leaves distinct, and misses further points near the edges by about 2 meV.", "Each mass is that of one parabolic band with as many holes and the same conductivity or Seebeck coefficient. Those are of the holes alone, and count the undoped crystal's own among them.", "The values without an axis are for grains of all orientations side by side.", "While one sign of carrier conducts, the coefficient depends on how the relaxation time changes with energy, and not on its length. The second set of values has scattering in proportion to the density of states, which in doped crystals missed measurements by more, nearly always falling short, and sometimes had the wrong sign.", "Doping only moves the Fermi level in the static crystal's bands, which is crude at 10²¹ per cm³. Phonon drag and polarons are left out, and whether the crystal can be so doped or so heated isn't calculated."], "caution": "Some of these results are doubtful; see the notes after them.", "values": {"net_doping_per_cm3": [1e+18, 1e+19, 1e+20, 1e+21], "seebeck_coefficient_microvolt_per_K": {"300 K": [738, 539, 340, 140], "600 K": [704, 597, 400, 203], "900 K": [-306, 373, 440, 248]}, "seebeck_coefficient_with_scattering_by_density_of_states_microvolt_per_K": {"300 K": [730, 532, 333, 130], "600 K": [-690, 379, 392, 199], "900 K": [-366, -493, 21, 238]}, "seebeck_coefficient_by_axis_microvolt_per_K": {"a": {"300 K": [756, 557, 359, 160], "600 K": [696, 621, 424, 229], "900 K": [-327, 346, 462, 270]}, "c": {"300 K": [723, 525, 326, 121], "600 K": [714, 569, 371, 171], "900 K": [-251, 420, 406, 211]}}, "conductivity_over_relaxation_time_1e18_per_ohm_m_s": {"300 K": [0.011, 0.11, 1.1, 9.8], "600 K": [0.0086, 0.081, 0.81, 7.5], "900 K": [0.12, 0.089, 0.68, 6.5]}, "conductivity_over_relaxation_time_by_axis_1e18_per_ohm_m_s": {"a": {"300 K": [0.0074, 0.074, 0.74, 7.1], "600 K": [0.007, 0.065, 0.65, 6.3], "900 K": [0.13, 0.084, 0.62, 6.1]}, "c": {"300 K": [0.018, 0.18, 1.8, 15], "600 K": [0.012, 0.11, 1.1, 9.8], "900 K": [0.1, 0.099, 0.82, 7.4]}}, "undoped_seebeck_coefficient_microvolt_per_K": {"600 K": -515, "900 K": -338}, "undoped_seebeck_coefficient_with_scattering_by_density_of_states_microvolt_per_K": {"600 K": -539, "900 K": -332}, "undoped_seebeck_coefficient_by_axis_microvolt_per_K": {"a": {"600 K": -537, "900 K": -350}, "c": {"600 K": -458, "900 K": -308}}, "undoped_conductivity_over_relaxation_time_1e18_per_ohm_m_s": {"600 K": 0.0089, "900 K": 0.17}, "undoped_conductivity_over_relaxation_time_by_axis_1e18_per_ohm_m_s": {"a": {"600 K": 0.0096, "900 K": 0.18}, "c": {"600 K": 0.0076, "900 K": 0.14}}, "undoped_carriers_of_each_sign_per_cm3": {"600 K": 5.7e+16, "900 K": 1.2e+18}, "fermi_level_below_the_valence_band_top_eV": {"300 K": [-0.18, -0.12, -0.06, 0.02], "600 K": [-0.39, -0.27, -0.15, -0.02], "900 K": [-0.58, -0.44, -0.26, -0.08]}, "conductivity_mass_in_electron_masses": {"300 K": [2.5, 2.5, 2.6, 2.9], "600 K": [3.5, 3.5, 3.5, 3.8], "900 K": [4.1, 4.1, 4.1, 4.3]}, "seebeck_mass_in_electron_masses": {"300 K": [6.6, 6.6, 6.5, 5.5], "600 K": [5.2, 5.2, 5.2, 4.9], "900 K": [4.9, 4.9, 4.9, 4.8]}, "highest_power_factor_over_relaxation_time_1e10_W_per_m_K2_s": {"300 K": 21, "600 K": 31, "900 K": 40}, "doping_at_that_power_factor_per_cm3": {"300 K": 6e+20, "600 K": 1e+21, "900 K": 1e+21}, "seebeck_coefficient_at_that_power_factor_microvolt_per_K": {"300 K": 187, "600 K": 203, "900 K": 248}, "gap_of_these_bands_eV": 0.77}, "structure": {"cell": {"a": 7.594, "c": 18.581}, "sites": [["In", "3a", 0, 0, 0], ["In", "9b", 0.1541, 0.8459, 0.4657], ["Sn", "3a", 0, 0, 0.6203], ["S", "3a", 0, 0, 0.3831], ["S", "3a", 0, 0, 0.8668], ["S", "9b", 0.1543, 0.8457, 0.7147], ["S", "9b", 0.1715, 0.8285, 0.2159]], "relaxed_in": "r²SCAN", "starting_structure": "a calculated one from the Materials Project"}, "ground_state": {"method": "r²SCAN", "program": "dft", "energy_above_hull_meV_per_atom": 19, "magnetic_order": "none"}, "notes_on_the_results": {"notes": ["The undoped crystal's own electrons and holes change the coefficient by 10 μV/K or more up to 10¹⁸ per cm³ at 600 K and up to 10¹⁹ at 900 K, and the second set's often at heavier doping and lower temperature too. Those values, of which some even have their sign reversed, hang on the gap, and on giving electrons and holes the same relaxation time. r²SCAN usually makes a gap too narrow. HSE06 gives these bands a gap of 1.26 eV.", "The bands have a gap of 0.77 eV, against a gap of 0.78 eV without spin–orbit coupling.", "Within 0.3 eV of their top, the valence bands have maxima at Γ (one valley), at a point near k = (0.35, 0, 1.3) (6 valleys, 0.07 eV lower), at Γ (one valley, 0.08 eV lower), at Γ (one valley, 0.13 eV lower) and further off at other points. Here k is in the reciprocal axes of the conventional cell. Valleys with a barrier of under 15 meV between them count as one.", "The undoped values hang on the gap, and the coefficient above all on the assumption that electrons and holes have the same relaxation time. At 600 K they hold only for a perfect crystal, since a real one's defects can outnumber so few carriers. At 300 K the gap is too wide for the sums to give them.", "The highest power factor is sought among the dopings of 10¹⁷ to 10²¹ per cm³ that give the coefficient the carriers' own sign, and leave the Fermi level within 0.5 eV of the gap. At 600 and 900 K it is still rising at one of those limits.", "The remaining notes are on the crystal's structure and ground state.", "At its size, the gap in r²SCAN is typically 20 to 40% too narrow, by our tests, and can be under half the real one."]}, "run_times": {"this_property": ["r²SCAN+SOC single point with band energies, 4 runs (13 atoms, 4×4×4 k-mesh): from 13 s (bands at 8 k-points) to 53 s (bands at 119 k-points) on 16 vCPUs, summing to 2.0 min.", "BoltzTraP2, band interpolation and Boltzmann transport (13 atoms, 26 bands, 200 irreducible k-points): 11 s on 4 vCPUs (Intel Xeon).", "BoltzTraP2, band interpolation and search for valleys (13 atoms, 26 bands, 200 irreducible k-points): 10 s on 4 vCPUs (Intel Xeon).", "Together these used 34 vCPU-minutes."]}}